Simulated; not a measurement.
{"formula": "ScRu2Ga", "space_group": "P4/mmm", "property": "orbital make-up of the electronic states", "method": {"name": "r²SCAN, with Löwdin's projections of the states", "program": "our DFT code", "known_error": "In our tests on 61 crystals, our DFT code and VASP agreed within 0.05 eV on a centre and 1 point on a share nine times in ten, but another choice of orbitals often changes a share by 10 to 60% of itself, and typically moves a centre by 0.1 eV, or by 0.3 for an early metal's d and 0.7 for a metal's p."}, "notes": ["Our DFT code projects the states on free atoms' orbitals, made orthogonal by Löwdin's method, and our own script averages over energy, so counts and shares are approximate.", "A shell's centre is the mean energy of the middle 80% of its filled states, over all its element's atoms, and its marks are the means around their 10% and 90% points. Its count includes its share of the bonds, so a formally empty shell has one too.", "Energies are from the Fermi level, and states are counted down to −12 eV, or −17 for Sc 3d, Ga 4s and Ga 4p. A shell may have gaps between its marks, so its centre is a mean and needn't be a level. Weight in a distant band can pull a mark far out, and the centre too.", "Densities of states are of both spins, and are converged to about 5%, except beside narrow peaks and in dips. Those at the Fermi level are averaged over about 0.1 eV, so beside a steep edge they take in its tail.", "The rest of the states lies in shells that aren't named, such as most elements' outer s, or in no orbital, as between the atoms. Most metals' empty p shells aren't projected on, so their neighbours' counts and shares take in part of that weight.", "The d shell of Sc is wide enough to take in part of the neighbours' states, so its weight in the filled states and at the Fermi level can be too high."], "values": {"filled_shells": {"Sc 3d": {"electrons_per_atom": 1.8, "centre_eV": -1.81, "lower_mark_eV": -3.6, "upper_mark_eV": -0.5}, "Ru 4d": {"electrons_per_atom": 7.5, "centre_eV": -1.81, "lower_mark_eV": -3.8, "upper_mark_eV": -0.3}, "Ga 4s": {"electrons_per_atom": 1.1, "centre_eV": -7.0, "lower_mark_eV": -8.8, "upper_mark_eV": -2.8}, "Ga 4p": {"electrons_per_atom": 2.1, "centre_eV": -3.31, "lower_mark_eV": -6.4, "upper_mark_eV": -0.8}}, "states_at_the_fermi_level_per_eV_per_atom": 0.86, "mean_states_per_eV_per_atom_in_ranges_from_the_fermi_level": {"−1.5 to 0 eV": 1.32, "−0.3 to 0 eV": 1.31, "0 to 0.3 eV": 0.65, "0 to 1.5 eV": 0.31}, "shares_at_the_fermi_level_percent": {"Ru 4d": 77, "Ga 4p": 7, "Sc 3d": 7, "Ga 4s": 1, "the rest": 8}, "states_at_the_fermi_level_per_eV_per_atom_of_its_element": {"Sc 3d": 0.23, "Ru 4d": 1.33, "Ga 4s": 0.018, "Ga 4p": 0.25}}, "structure": {"cell": {"a": 3.15, "c": 6.033}, "sites": [["Sc", "1a", 0, 0, 0], ["Ru", "2h", 0.5, 0.5, 0.2712], ["Ga", "1b", 0, 0, 0.5]], "relaxed_in": "r²SCAN", "starting_structure": "a calculated one from the Open Quantum Materials Database"}, "ground_state": {"method": "r²SCAN", "program": "our DFT code", "energy_above_hull_meV_per_atom": 50, "magnetic_order": "none"}, "notes_on_the_results": {"notes": ["Within 1.5 eV of the Fermi level the density of states, per eV and atom and averaged over about 0.1 eV, is highest (1.89) at the lower end of that range. Within 1.5 eV of the Fermi level it is lowest (0.12) at +1.30 eV.", "The remaining notes are on the crystal's structure and ground state.", "The crystal lies 50 meV per atom above another structure of this formula, one from OQMD in space group P4/mmm too but with its atoms arranged differently."]}, "run_times": {"this_property": ["Our DFT code, r²SCAN single point with density of states (4 atoms, 726 k-points, 4,851-point k-mesh for the density of states): 22 s on 4 vCPUs (Intel Xeon)."]}}